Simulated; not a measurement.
{"formula": "IrAl0.733Sc0.267", "space_group": "Pm-3m", "property": "random alloy", "of": {"alloy": "IrAl1-xScx", "x": 0.267}, "method": {"name": "r²SCAN on a special quasirandom cell of 60 atoms, at 0 K and without the entropy of mixing", "program": "The DFT code, and icet 4.0 for the arrangement", "known_error": "We have no test on such alloys, and in our tests on eight alloys of two metals, the mixing energy missed the measured or fitted one by 17 meV per atom on average, and by 48 in Cu–Au."}, "notes": ["Neither end member was found to have moments, and the cell was calculated without spin.", "The distances are means over each shared site's 8 nearest atoms.", "Our list of phases has no other structure of this formula, so none was compared."], "structure": {"cell": {"a": 3.051}, "sites": [["Ir", "1a", 0, 0, 0], [{"Al": 0.733, "Sc": 0.267}, "1b", 0.5, 0.5, 0.5]], "relaxed_in": "r²SCAN", "starting_structure": "one between the relaxed IrAl and ScIr, both begun in the structure of IrAl, which is a calculated one from the Materials Project"}, "values": {"mixing_energy_meV_per_atom": 7.6, "interaction_parameter_eV_per_shared_site": 0.078, "formation_energy_eV_per_atom": -1.052, "density_g_per_cm3": 13.09, "volume_Å3_per_atom": 14.21, "volume_above_vegards_law_percent": 0.0, "mean_nearest_neighbour_distances_Å": {"Ir–Al": 2.63, "Ir–Sc": 2.69}}, "ground_state": {"method": "r²SCAN", "program": "dft", "energy_above_hull_meV_per_atom": 17}, "notes_on_the_results": {"notes": ["Among measured and predicted phases the hull is of ScIr4Al3 (P4/mmm) and ScIr2Al (Fm-3m), and lies 9 meV per atom below the end members in this structure, from which the mixing energy is taken.", "The mixing energy takes the end members on the cell's own k-points, and would be 7.4 meV per atom with them on their usual meshes. In our tests on small cells of metals, the k-points left errors of up to 4 meV per atom in the mixing energy.", "The structure is the supercell's average, in IrAl's symmetry, and the atoms lie up to 0.11 Å from its sites. A learned potential took the relaxation's first steps, and DFT finished it.", "The formation energy is relative to fcc Ir, fcc Al and hcp Sc (ferromagnetic in r²SCAN, unlike the real metal; the moments lower it by about 40 meV per atom)."]}, "run_times": {"this_property": ["r²SCAN single point, 12 runs (2 atoms): from 3 s (500 k-points, spin-polarised) to 27 s (3,600 k-points) on 4 vCPUs (AMD EPYC), summing to 88 s.", "r²SCAN single point (60 atoms, 120 k-points): 2.4 min on 16 vCPUs (AMD EPYC).", "r²SCAN relaxation, 7 runs (2 atoms): from 4 s (3,456 k-points, 5 steps) to 9 s (686 k-points, spin-polarised, 5 steps) on 4 vCPUs (AMD EPYC), summing to 44 s.", "r²SCAN relaxation (60 atoms, 48 k-points, 4 steps): 2.0 min on 16 vCPUs (AMD EPYC).", "r²SCAN single point with band energies, 5 runs (2 atoms): from 3 s (1,458 k-points, bands at 288 k-points) to 8 s (1,372 k-points, bands at 673 k-points) on 4 vCPUs (AMD EPYC), summing to 26 s.", "r²SCAN single point with density of states (2 atoms, 5,324 k-points): 5 s on 4 vCPUs (AMD EPYC).", "r²SCAN+SOC single point with density of states (2 atoms, 5,324 k-points): 5 s on 4 vCPUs (AMD EPYC).", "The learned potential PET-MAD, first guess at the structure, which DFT may not use (2 atoms): 15 s on 4 vCPUs (AMD EPYC).", "The learned potential PET-MAD, relaxations of the shaken end members, with the choice of their supercell (60 atoms): 29 s on 4 vCPUs (AMD EPYC).", "icet and the learned potential PET-MAD, search for a special quasirandom structure, and its relaxation to start DFT from (60 atoms): 37 s on 4 vCPUs (AMD EPYC).", "Together these used 88 vCPU-minutes.", "Of these, the runs added for a random alloy's supercell (methods run: r²SCAN, a learned potential) used 88 vCPU-minutes.", "A calculation may also rest on runs that weren't added for it.", "Its runs, timed or not, include those on its pure end members."]}}